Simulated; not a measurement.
{"formula": "Ni2TaIn", "space_group": "P4/mmm", "property": "optical response and colour of a metal", "method": {"name": "r²SCAN", "program": "dft", "known_error": "In our tests on 21 metals, its reflectance near 633 nm missed the measured one by 4 percentage points in the median, but by 19 to 28 in copper, TiN and AuAl₂, and in an earlier test by 38 in VN."}, "notes": ["The spectrum is that of independent particles, without local fields or spin–orbit coupling. The free electrons' damping isn't calculated, but taken as 0.1 eV. The transitions between bands are smeared by 0.1 eV, and their lifetimes, which would smooth peaks and dips, are left out.", "A reflectance is a flat surface's at normal incidence, and the colour is that of its mirror reflection in daylight. They and ε are means over polarisations. The film is free-standing and has that mean ε, and the sunlight is AM1.5G. The sphere is far smaller than the wavelength, and a value for a range is a mean over photon energy. The dip is the lowest clear local minimum from 390 to 750 nm, and its place is only rough.", "The lowest plasmon is taken as the first energy at which ε₁ rises through zero with an ε₂ under 2, or under 5 if that zero is sharp. The strongest peak of energy loss can lie far higher. Over 8 eV ε₁ often grazes zero, so the plasmon can be many eV wide, and another zero could have counted. Its energy hasn't been tested against measurement."], "caution": "The crystal's structure or ground state is in some doubt; see the notes after the results.", "structure": {"cell": {"a": 3.137, "c": 6.088}, "sites": [["Ni", "2g", 0, 0, 0.2155], ["Ta", "1c", 0.5, 0.5, 0], ["In", "1d", 0.5, 0.5, 0.5]], "relaxed_in": "r²SCAN", "starting_structure": "a calculated one from the Alexandria database"}, "values": {"unscreened_plasma_energy_of_free_electrons_eV": 4.57, "least_unscreened_plasma_energy_over_polarisations_eV": 4.29, "polarisation_of_plasmon_and_onset": "along c", "lowest_plasmon_eV": 12.41, "interband_onset_eV": null, "reflectance_percent": {"450 nm": 49, "550 nm": 48, "633 nm": 43, "650 nm": 43}, "permittivity_at_633_nm": {"ε1": 12, "ε2": 15}, "dip_in_reflectance": {"wavelength_nm": 660, "reflectance_percent": 42}, "interband_ε2": {"0.5 eV": 22, "0.75 eV": 24, "1 eV": 21, "1.25 eV": 21, "1.5 eV": 16, "2 eV": 16, "3 eV": 20, "5 eV": 12}, "colour_CIELAB": {"L*": 74, "a*": -2, "b*": -2, "C*": 3}, "sunlight_absorbed_by_an_opaque_piece_percent": 49, "daylight_through_a_10_nm_film_percent": 24, "width_of_hyperbolic_range_eV": 0.0, "absorption_of_a_small_sphere_in_water_um2_per_um3": {"400 to 700 nm": 9.7, "700 to 1350 nm": 6.4}, "mean_interband_ε2_from_800_to_2500_nm": 21}, "ground_state": {"method": "r²SCAN", "program": "dft", "energy_above_hull_meV_per_atom": 85, "magnetic_order": "none"}, "notes_on_the_results": {"notes": ["The free electrons' plasma energy is 4.57 eV (4.3 across c and 5.1 along c). The plasmon is given for light polarised along c, where the crystal conducts best. That polarisation's ε₁ first rises through zero at 1.30 eV, but with an ε₂ of 12 that is too damped to count as a plasmon. The lowest zero that is sharp, or has little loss, is the plasmon at 12.41 eV.", "Up to 8 eV, the mean ε₂ of the transitions between bands has local peaks of 25 at 0.7 eV and 22 at 2.6 eV. For light polarised along c, the ε₂ of the transitions between bands is already over 1 at 0.3 eV, the lowest energy that is looked at, so no onset is given. A clear window, in which it stays under 1 just above the plasmon, is looked for only where the plasmon lies under 5 eV.", "At 633 nm, depending on the polarisation, it reflects 40% across c and 50% along c, a contrast of 9 points by the unrounded values.", "Between 0.5 and 5 eV, a small sphere of it in water absorbs with its most prominent peak at 1.76 eV, where its cross-section for each volume is 8.5 μm² per μm³ and ε is 4.8 + 14i for the polarisation that absorbs most. By 5 eV that cross-section has risen further, to 44. The sphere's plasmon needs ε₁ near −3.5 and a small ε₂.", "From 0.70 eV to 1.29 eV, ε₁ is negative for one polarisation and positive for another, and that is the widest of several such stretches. But to count as hyperbolic it has to be larger in size than ε₂ in both, and no such range is 0.05 eV wide. Within that stretch it comes nearest at 0.98 eV, where ε is 10 + 27i across c and −19 + 16i along c.", "The remaining notes are on the crystal's structure and ground state.", "Another structure of this formula, one built by analogy in space group Fm-3m, lies 10 meV per atom below the crystal."]}, "run_times": {"this_property": ["r²SCAN single point with independent-particle optics (4 atoms, 968 k-points, 484-point k-mesh for the optics, 66 bands, k·p interpolation between the k-points): 60 s on 4 vCPUs (Intel Xeon)."]}}